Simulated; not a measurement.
{"formula": "Mg4Ni2Sn5", "space_group": "P2/m", "property": "optical response and colour of a metal", "method": {"name": "r²SCAN", "program": "dft", "known_error": "In our tests on 21 metals, its reflectance near 633 nm missed the measured one by 4 percentage points in the median, but by 19 to 28 in copper, TiN and AuAl₂, and in an earlier test by 38 in VN."}, "notes": ["The spectrum is that of independent particles, without local fields or spin–orbit coupling. The free electrons' damping isn't calculated, but taken as 0.1 eV. The transitions between bands are smeared by 0.1 eV, and their lifetimes, which would smooth peaks and dips, are left out.", "A reflectance is a flat surface's at normal incidence, and the colour is that of its mirror reflection in daylight. They and ε are means over polarisations. The film is free-standing and has that mean ε, and the sunlight is AM1.5G. The sphere is far smaller than the wavelength, and a value for a range is a mean over photon energy.", "The lowest plasmon is taken as the first energy at which ε₁ rises through zero with an ε₂ under 2, or under 5 if that zero is sharp. The strongest peak of energy loss can lie far higher. Over 8 eV ε₁ often grazes zero, so the plasmon can be many eV wide, and another zero could have counted. Its energy hasn't been tested against measurement.", "The remaining notes are on the crystal's structure and ground state.", "r²SCAN puts grey tin, the reference for Sn, about 0.1 eV per atom too far below white tin, the metal (against the real difference in Mehl et al., arXiv:2010.07168). So a metal's formation energy can be about 0.1 eV too high for each Sn atom, as our fit to measured intermetallics also finds, with a wide scatter. That changes its energy above the hull only where elemental Sn is a competing phase."], "values": {"unscreened_plasma_energy_of_free_electrons_eV": 5.82, "least_unscreened_plasma_energy_over_polarisations_eV": 4.26, "polarisation_of_plasmon_and_onset": "in the direction in which the crystal conducts best", "lowest_plasmon_eV": 13.44, "interband_onset_eV": null, "reflectance_percent": {"450 nm": 70, "550 nm": 71, "633 nm": 73, "650 nm": 74}, "permittivity_at_633_nm": {"ε1": -15, "ε2": 23}, "interband_ε2": {"0.5 eV": 101, "0.75 eV": 66, "1 eV": 59, "1.25 eV": 43, "1.5 eV": 32, "2 eV": 22, "3 eV": 12, "5 eV": 4.3}, "plasmonic_quality_−ε1/ε2_at_633_nm": 0.65, "colour_CIELAB": {"L*": 88, "a*": 0, "b*": 0, "C*": 0}, "sunlight_absorbed_by_an_opaque_piece_percent": 24, "daylight_through_a_10_nm_film_percent": 16, "width_of_hyperbolic_range_eV": 0.0, "absorption_of_a_small_sphere_in_water_um2_per_um3": {"400 to 700 nm": 11, "700 to 1350 nm": 2.3}, "mean_interband_ε2_from_800_to_2500_nm": 57}, "structure": {"cell": {"a": 7.497, "b": 3.353, "c": 9.109, "beta": 92.2}, "sites": [["Mg", "2m", 0.3056, 0, 0.1532], ["Mg", "2m", 0.313, 0, 0.5657], ["Ni", "2n", 0.4222, 0.5, 0.3644], ["Sn", "1b", 0, 0.5, 0], ["Sn", "2n", 0.0677, 0.5, 0.3432], ["Sn", "2n", 0.364, 0.5, 0.8551]], "relaxed_in": "r²SCAN", "starting_structure": "a calculated one from the Alexandria database"}, "ground_state": {"method": "r²SCAN", "program": "dft", "energy_above_hull_meV_per_atom": 139, "magnetic_order": "none"}, "notes_on_the_results": {"notes": ["The free electrons' plasma energy is 5.82 eV (7.8 along b, 4.7 at 38° from a and 4.3 at 40° from c). The plasmon is given for light polarised in the direction in which the crystal conducts best. With the transitions between bands, the lowest plasmon lies at 13.44 eV, where that polarisation's ε₁ rises through zero and ε₂, with the free electrons' part, is 0.44.", "For light polarised in the direction in which the crystal conducts best, the ε₂ of the transitions between bands is already over 1 at 0.3 eV, the lowest energy that is looked at, so no onset is given. A clear window, in which it stays under 1 just above the plasmon, is looked for only where the plasmon lies under 5 eV.", "At 633 nm, by axis, ε is −19 + 25i at 8° from c, −17 + 11i along b and −9.0 + 32i nearly perpendicular to the bc plane. Depending on the polarisation, the reflectance runs from 66 to 78%, a contrast of 12 points.", "The absorption of a small sphere of it in water has no strong, clear peak between 0.5 and 5 eV, but rises to 88 μm² per μm³ by 5 eV. The sphere's plasmon needs ε₁ near −3.5 and a small ε₂.", "From 0.71 eV to 1.00 eV, ε₁ is negative for one polarisation and positive for another. But to count as hyperbolic it has to be larger in size than ε₂ in both, and no such range is 0.05 eV wide. Within that stretch it comes nearest at 0.88 eV, where ε is −107 + 31i along b and 5.9 + 81i at 20° from a."]}, "run_times": {"this_property": ["r²SCAN single point with independent-particle optics (11 atoms, 264 k-points, 132-point k-mesh for the optics, 152 bands, k·p interpolation between the k-points): 55 s on 16 vCPUs (AMD EPYC)."]}}